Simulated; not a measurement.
{"formula": "Rb3AuGe4", "space_group": "Pmmn", "property": "Bader charges", "method": {"name": "r²SCAN, with Bader's analysis of the density", "program": "our DFT code", "known_error": "In our tests on over 100 crystals, our DFT code's and VASP's mean charges of an element differed by 0.01 e in the median, and by about 0.3 e at most, in perchlorates, where our DFT code's match a calculation with all the electrons."}, "notes": ["A Bader charge is not an oxidation state: in a salt it's usually smaller, and in an alloy it also counts how the atoms share the space.", "Our own script averages the atoms' charges, and gives any maximum of the density on a bond between two like atoms of a non-metal or metalloid to those atoms.", "The values leave out spin–orbit coupling.", "The remaining notes are on the crystal's structure and ground state.", "In an intermetallic compound, boride, carbide or silicide of a transition metal, the gap in r²SCAN can be too wide as well as too narrow."], "values": {"mean_charges_e": {"Rb": 0.77, "Au": -0.75, "Ge": -0.39}, "mean_basin_volumes_Å3": {"Rb": 31.7, "Au": 31.4, "Ge": 35.0}}, "structure": {"origin_choice": 2, "cell": {"a": 6.943, "b": 12.505, "c": 6.136}, "sites": [["Rb", "2a", 0.25, 0.25, 0.0705], ["Rb", "4e", 0.25, 0.0149, 0.6661], ["Au", "2b", 0.25, 0.75, 0.8096], ["Ge", "4e", 0.25, 0.6404, 0.1724], ["Ge", "4f", 0.5543, 0.25, 0.5576]], "relaxed_in": "r²SCAN", "starting_structure": "a measured one from the Crystallography Open Database"}, "ground_state": {"method": "r²SCAN", "program": "our DFT code", "energy_above_hull_meV_per_atom": 0, "magnetic_order": "none"}, "run_times": {"this_property": ["Our DFT code, r²SCAN single point with Bader charges (16 atoms, 72 k-points): 63 s on 4 vCPUs (AMD EPYC)."]}}